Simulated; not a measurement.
{"subject": "Diffusion of one Ti adatom on Ta(110) under 3% of biaxial tension", "series": ["Adatoms on Ta(110) under 3% of biaxial tension, in which the adatom changes", "Ti adatoms on Ta(110), under strain, in which the biaxial strain changes"], "substrate": "The cell has Ta₆₄ and one adatom, in 11.75 × 11.75 Å at 109°, and is 22.5 Å high. It was cut from the bcc crystal (a = 3.294 Å in r²SCAN+rVV10), with close-packed rows along x, and its lowest 32 atoms are held. The clean slab was relaxed in each semilocal method, also from one random shake, which found nothing lower by over 0.02 eV. No other reconstruction was tried, whatever the real face does.", "method": {"r²SCAN+rVV10": "Plane-wave PAW in the DFT code, with a cutoff of 450 eV (the middle of a smooth one), 3 × 3 k-points centred on Γ, Gaussian smearing of 0.15 eV extrapolated to zero, and a dipole correction. Spin is collinear, with a free moment. Each site and saddle is converged to 0.03 eV/Å on DFT's own forces, and each saddle's DFT curvature along its path is negative or nearly zero, unless a doubt says otherwise. Forces had an SCF tolerance of 1e-6 eV an atom, which is looser than the default. Each energy had the default, and the program's search for lower electronic states.", "PBEsol": "Converged in the same way at its own lattice constant (-0.4%), with a cutoff of 420 eV. Its points began at r²SCAN+rVV10's, and it had no search of its own for other sites or paths.", "RPBE": "Converged in the same way at its own lattice constant (+1.4%), with a cutoff of 420 eV. Its points began at r²SCAN+rVV10's, and it had no search of its own for other sites or paths.", "search": "The learned potential PET-MAD-S v1.6.0 and then PET-OMat-S v1.0.0, corrected to this case's 12 r²SCAN+rVV10 points, proposed the structures. From 7 unlike places it found 1 site and traced 2 paths between sites, and 2 exchanges with one surface atom, of which DFT followed the lowest if it came within about 0.6 eV of the hops. Every energy here is DFT's, but which sites a saddle joins, and the stability of each point in other directions, rest on that corrected potential. An exchange that DFT didn't follow can still end far below the adatom's lowest site.", "left_out": "The energies have no zero-point or thermal part, and no spin–orbit coupling. The cell is neutral, and the surface has no defects but those named."}, "known_errors": ["No measurement on a strained, capped, alloyed or partly covered metal was compared. Against 87 measured barriers on flat faces, mostly of metals, r²SCAN+rVV10's median error is 26% (0.08 eV), more often too high than too low, which misses our mark of 20%. Between cases that share an adatom or a substrate and differ by over 0.1 eV, it has the right order in 169 of 186 pairs, with a mean error of 47% of the mean difference. The measurements have errors too, and those of different laboratories sometimes differ severalfold. On the 67 that all three have, the median errors are 25% in r²SCAN+rVV10, 26% in PBEsol and 19% in RPBE.", "Against 26 measured adsorption energies of metal atoms, nearly all on metals, r²SCAN+rVV10's median error is 26% (0.53 eV; always guessing the measured median gives 15%), and it binds too strongly in 21. That misses our mark of 10%.", "A harder search from other starts, begun on another potential, was made for 24 random cases of this sort. It changed none of 31 barriers by over 0.03 eV, and 2 more had a value in only one of the searches. Rearranged structures are only met by chance, and it met one over 0.1 eV below the usual search's lowest in 1 of those cases. In one its lowest site was 1.6 eV (20%) higher.", "In 15 random cases on flat metals, two more layers with a finer k-mesh and more vacuum changed barriers by a mean of 0.01 eV (2% of their mean size) and at most 0.03 eV, and adsorption energies by a mean of 0.04 eV (1% or less of their mean size) and at most 0.14 eV. In 1 case the larger cell gave no barrier. In one more the two cells' lowest sites were unlike structures, 2.8 eV apart.", "In 11 random cases on flat metals, a wider cell changed barriers by a mean of 0.01 eV (3% of their mean size) and at most 0.07 eV, and adsorption energies by a mean of 0.04 eV (1% of their mean size) and at most 0.11 eV. In one more the two cells' lowest sites were unlike structures, 1.1 eV apart."], "meanings": "An adsorption energy is from the clean slab and the free atom, and is negative where the atom binds. A barrier for hopping is the highest saddle on the lowest route that was found from the adatom's lowest site to a copy of it, less that site's energy. A structure counts as rearranged, and not as a site, if an atom of the slab has left its place, or if the adatom lies over 2 Å below where it would touch the slab from above (by covalent radii).", "energies_eV": {"barrier for hopping, in the easiest direction": {"r²SCAN+rVV10": 0.272, "PBEsol": 0.376, "RPBE": 0.325}, "adsorption energy": {"r²SCAN+rVV10": -4.613, "PBEsol": -5.367, "RPBE": -4.433}}, "agreement_between_methods": ["The barrier for hopping spans 0.104 eV among these 3 methods, or 32% of their mean size.", "The adsorption energy spans 0.934 eV among these 3 methods, or 19% of their mean size.", "They agree on the sign of each energy that more than one of them gives."], "rates_per_second": {"about": "At 25, 100, 250 and 400 °C, for crossing one copy of that saddle from the site that its barrier counts from, by transition-state theory with no tunnelling or recrossing. Every method takes r²SCAN+rVV10's prefactors, which treat the adatom alone, on a held slab, as a quantum harmonic oscillator. The prefactors haven't been checked against measurements, and an error of 0.1 eV in a barrier changes a rate 49-fold at 25 °C and 5.6-fold at 400 °C.", "hopping, in the easiest direction": {"prefactor": "2.4e12, 2.4e12, 2.4e12, 2.4e12 (from vibrations of 1.9, 3.9 and 5.9 THz at the site, and 3.1 and 6.0 THz across the saddle)", "r²SCAN+rVV10": "6.1e7, 5.1e8, 5.7e9, 2.2e10", "PBEsol": "1.1e6, 2.0e7, 5.7e8, 3.6e9", "RPBE": "7.7e6, 9.8e7, 1.8e9, 8.8e9", "fastest_over_slowest": "57, 25, 10, 6"}}, "routes_in_r²SCAN+rVV10": {"barrier for hopping, in the easiest direction": "Routes of this height span the whole plane. On the corrected potential one of them has 1 move, of 2.9 Å, and advances by (2.9, 0.0) Å."}, "sites_and_saddles_in_r²SCAN+rVV10": {"lowest site": {"place": "a long bridge (the lattice's own site)", "nearest_neighbours_A": "2 Ta at 2.63, 2 Ta at 3.00", "height_over_the_clean_slab's_outermost_atom_A": 1.91, "most_displaced_atom_of_the_slab": "Ta, by 0.08 Å", "adatom's_Bader_charge_e": 0.5, "adatom's_Hirshfeld_moment_muB": 1.56, "cell's_moment_muB": 1.69, "change_in_the_work_function_eV": -0.56, "atoms_around_the_adatom_A": "Ti 0.00 0.00 0.00; Ta 1.01 1.44 -1.95; Ta -1.02 -1.43 -1.95; Ta 1.93 -1.36 -1.85; Ta -1.93 1.36 -1.85; Ta 0.00 0.00 -4.09"}, "saddle of the hop": {"energy_over_the_lowest_site_eV": 0.272, "place": "a short bridge", "nearest_neighbours_A": "1 Ta at 2.60, 1 Ta at 2.61", "height_over_the_clean_slab's_outermost_atom_A": 2.05, "most_displaced_atom_of_the_slab": "Ta, by 0.15 Å", "adatom's_Bader_charge_e": 0.51, "adatom's_Hirshfeld_moment_muB": 1.72, "cell's_moment_muB": 1.58, "change_in_the_work_function_eV": -0.62, "adatom's_rough_share_of_the_motion_along_the_path": 0.95, "atoms_around_the_adatom_A": "Ti 0.00 0.00 0.00; Ta -0.55 1.42 -2.11; Ta 0.55 -1.43 -2.11; Ta 2.35 1.30 -1.96; Ta -2.35 -1.31 -1.96; Ta -3.47 1.38 -2.02; Ta 3.47 -1.39 -2.01"}}, "clean_surface": {"work_function_eV": {"r²SCAN+rVV10": 4.86, "PBEsol": 4.77, "RPBE": 4.53}, "top_layer's_d_band_centre_from_the_Fermi_level_eV": {"r²SCAN+rVV10": {"Ta": 1.22}}}, "free_atom": {"moment_muB": {"r²SCAN+rVV10": 4.0, "PBEsol": 4.0, "RPBE": 3.7}, "note": "Each is that method's lowest state, while the real atom has 2 unpaired electrons (by ASE's table)."}, "notes_on_the_results": {"doubts": ["The methods give the adatom unlike spins at its lowest site, with 1.6 μB in r²SCAN+rVV10, 0.1 μB in PBEsol and 0.9 μB in RPBE."]}, "run_times": ["r²SCAN+rVV10 relaxation of a bulk metal in the DFT code (1 atoms): 12 s on 8 vCPUs (AMD EPYC).", "r²SCAN+rVV10 relaxation of a clean slab (64 atoms): 2,975 s on 16 vCPUs (AMD EPYC).", "search for sites and paths on the learned potential PET-MAD-S v1.6.0 (65 atoms): 146 s on 8 vCPUs (AMD EPYC).", "r²SCAN+rVV10 single points that steer the search in the DFT code, 3 runs (65 atoms): 22 to 40 s each on one H100.", "search for sites and paths on the learned potential PET-OMat-S v1.0.0, corrected to the DFT points so far, 2 runs (65 atoms): 163 to 241 s each on 8 vCPUs (AMD EPYC).", "r²SCAN+rVV10 points that settle a minimum, and its search for lower states, in the DFT code (65 atoms): 115 s on one H100.", "r²SCAN+rVV10 points that settle a saddle, and its search for lower states, in the DFT code (65 atoms): 138 s on one H100.", "r²SCAN+rVV10 single point of a clean slab, with the search for lower states, in the DFT code (64 atoms): 5,454 s on 16 vCPUs (Intel Xeon).", "r²SCAN+rVV10 states of a free atom in the DFT code (1 atoms): 146 s on 8 vCPUs (AMD EPYC).", "r²SCAN+rVV10 single points for the adatom's vibrations in the DFT code, 2 runs (65 atoms): 60 to 64 s each on one H100.", "PBEsol relaxation of a bulk metal in the DFT code (1 atoms): 8 s on 8 vCPUs (AMD EPYC).", "PBEsol relaxation of a clean slab, 2 runs (64 atoms): 25 to 682 s each on 16 vCPUs (AMD EPYC, Intel Xeon).", "PBEsol single point of a clean slab, with the search for lower states, in the DFT code (64 atoms): 554 s on 16 vCPUs (AMD EPYC).", "PBEsol states of a free atom in the DFT code (1 atoms): 24 s on 8 vCPUs (AMD EPYC).", "PBEsol points that settle a minimum, and its search for lower states, in the DFT code (65 atoms): 53 s on one H100.", "PBEsol points that settle a saddle, and its search for lower states, in the DFT code (65 atoms): 64 s on one H100.", "RPBE relaxation of a bulk metal in the DFT code (1 atoms): 9 s on 8 vCPUs (AMD EPYC).", "RPBE relaxation of a clean slab, 2 runs (64 atoms): 85 to 643 s each on 16 vCPUs (AMD EPYC, Intel Xeon).", "RPBE single point of a clean slab, with the search for lower states, in the DFT code (64 atoms): 611 s on 16 vCPUs (AMD EPYC).", "RPBE states of a free atom in the DFT code (1 atoms): 65 s on 8 vCPUs (AMD EPYC).", "RPBE points that settle a minimum, and its search for lower states, in the DFT code (65 atoms): 52 s on one H100.", "RPBE points that settle a saddle, and its search for lower states, in the DFT code (65 atoms): 61 s on one H100."]}